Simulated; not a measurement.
{"material": "amorphous SiO₂/largely crystalline HfO₂ with an oxide layer of Sm, at 10.9×10¹⁴ cations/cm²", "family": "thinner and thicker dipole layers between amorphous silica and largely crystalline hafnia", "design": {"dopant": "Sm", "codopant": null, "share": 50, "cations": 12}, "added_cations_1e14_per_cm2": {"Sm": 10.88}, "method": "Learned potentials made this structure. NEP89 quenched the two films, and PET-MAD relaxed them, and then, with every mass set to 25 u, melted the middle of the stack at 5000 K, held it at 3200 K for 4.5 ps, cooled it to 1400 K in 9 ps and then to 100 K, and relaxed it. r²SCAN in our DFT code at 500 eV (PAW, Γ point, dipole correction) then relaxed it for up to 12 steps, towards 0.12 eV/Å. Atoms tagged 0 stayed where the potentials put them, and those tagged 2 moved as one body. The undoped stacks' and crystalline oxides' values were calculated beforehand in our DFT code, with the same PAW files. A threshold shift is the vacuum step of a blank, which is the same stack with a layer of HfO₂, less this stack's. The learned potential is poor for open 4f shells, so it melted Y in place of Sm, and only the DFT relaxation tells the two apart. There Sm is trivalent, with its 4f electrons held in the core, so their levels are left out of the gap. The blank's layer has as many cations as this one. What HSE06 adds to the blank is taken from a blank with eight. No cell was tested for whether bonds still join the silica to the hafnia.", "check_against_measurements": "At this dose the method failed its check. With La, Al and Y, mean shifts from the blank were 0.37 V off, where predicting no shift gives 0.29, though the three came out in the measured order. From the stack with no layer, which wasn't the check's zero, they were 0.20 V off. The measured values were interpolated or scaled from other doses, and the other elements and quantities are unchecked at this one. No measured shift was compared for Sm.", "limits": "There is no silicon channel, gate metal or fixed charge, and the layer was put at the interface by hand. The potentials have no explicit long-range electrostatics. PET-MAD's energies favour large dipoles more than r²SCAN's do, so it probably exaggerates differences between layers. The slab's free faces can set its gap. The melt's height is fixed by an assumed volume for each oxide, which the added thickness mostly repeats.", "note": "This is one small glass. Its step scatters from glass to glass by 0.6 to 1.2 V, depending on the layer, so only the mean of many is a prediction. A state's shares are as our DFT code divides it among the atoms, and another division would give other shares.", "caution": "Some of these results are doubtful; see the notes after them.", "zero_of_the_shifts": "The blank only adds HfO₂ to HfO₂, which should shift nothing, yet its vacuum step lies 0.41 ± 0.05 V from that of the stack with no layer, for an unknown cause. So the zero of these shifts is unsure by about that much, and those from the blank were mostly more negative than the measured ones.", "threshold_shift_of_all_cells_V": {"mean": -0.687, "standard_error": 0.083, "cells": 125, "mean_from_the_stack_with_no_layer": -0.275}, "r2SCAN": {"vacuum_step_hafnia_less_silica_eV": -0.87, "slab_gap_eV": 4.326, "highest_filled_state_shares": {"Si": 0.0, "O": 0.96, "Hf": 0.04, "Sm": 0.0}, "lowest_empty_state_shares": {"Si": 0.03, "O": 0.54, "Hf": 0.08, "Sm": 0.35}, "threshold_shift_V": -0.495, "largest_force_left_eV_per_angstrom": 0.115, "dopants": {"Sm": {"effective_coordination_number": 5.31, "oxygen_bond_angstrom": 2.326, "share_of_its_oxygens_on_Si": 0.35, "share_of_its_oxygens_on_Hf": 0.49}}, "Si_O_Si_bridges": 42, "oxygens_on_one_Si": 12, "O_O_bonds": 0}, "structure_from_the_learned_potentials": {"cell_angstrom": [10.5, 10.5, 31.0], "elements": "Si O O O O Si Si O O O Si O Si O O Si Si O Si Si O O O O O O O Si O O Si O O O O O O O Si O Si Si O O Si O Si O O O O Si O O O O Si O O O Si O O Si O O Si O O Si Si Si O O O O Hf O O Hf Hf O O O O O Hf O O O O O Hf O O O Hf O O O O O O Hf O O Hf Hf Hf O O O O O Hf O O Hf Hf Hf O O Hf O O Hf O O O O Hf Hf O O Hf O Hf O Hf Hf O Hf Hf O O Sm O Sm O O O O O Sm Sm O O O O Sm Sm O Sm O O Sm O O Sm O Sm O Sm Sm", "tags": "111110100100100011010101010011010011110010011010100100100001111001011011112111211211121112121122212211112122121221111112222221212122112222122222111111111111111111111111111111", "positions_angstrom": [[0.768, 4.877, 16.709], [6.444, 8.361, 12.349], [3.811, 8.471, 12.038], [9.691, 1.591, 17.1], [0.026, 4.285, 12.494], [1.683, 9.349, 6.073], [9.134, 6.898, 9.791], [3.358, 4.165, 8.669], [4.925, 0.256, 5.831], [8.461, 8.174, 10.567], [9.61, 0.079, 6.258], [5.833, 0.377, 8.298], [3.575, 2.736, 13.471], [0.012, 7.313, 8.95], [5.95, 8.423, 5.502], [5.747, 9.278, 8.568], [8.125, 2.126, 10.171], [2.488, 3.678, 12.668], [7.364, 8.308, 6.346], [5.049, 1.682, 11.079], [2.105, 6.207, 7.917], [3.059, 1.267, 13.916], [8.967, 1.576, 6.08], [8.27, 10.049, 12.482], [4.511, 8.769, 7.622], [5.489, 8.767, 10.021], [7.072, 8.589, 7.929], [4.584, 9.181, 6.028], [9.251, 1.022, 10.568], [0.996, 2.29, 11.088], [1.116, 0.447, 8.378], [4.864, 2.628, 12.398], [8.209, 4.13, 6.77], [3.106, 8.949, 5.35], [8.031, 4.68, 13.178], [2.112, 6.974, 13.084], [6.569, 1.845, 10.549], [4.969, 0.172, 11.705], [8.014, 2.541, 7.002], [8.266, 6.064, 8.67], [8.083, 8.47, 12.162], [0.682, 6.831, 7.545], [0.907, 7.991, 6.467], [0.372, 0.023, 12.446], [5.25, 9.094, 11.565], [1.533, 2.036, 8.363], [9.429, 0.305, 13.311], [8.243, 2.182, 8.574], [1.556, 4.753, 10.294], [2.145, 10.183, 7.385], [6.48, 2.259, 6.594], [0.296, 0.852, 11.027], [10.131, 0.107, 7.815], [10.202, 5.732, 6.889], [7.528, 3.034, 15.846], [7.892, 6.78, 6.176], [8.597, 5.654, 7.12], [3.987, 2.076, 7.403], [8.492, 9.428, 5.938], [8.525, 3.523, 10.826], [1.291, 3.795, 11.592], [3.354, 6.474, 10.379], [9.574, 10.234, 14.787], [5.31, 1.259, 7.035], [0.48, 10.253, 5.379], [3.842, 1.965, 9.981], [3.064, 2.584, 8.602], [1.124, 10.482, 9.925], [4.483, 6.004, 12.844], [2.675, 5.5, 9.236], [3.386, 6.832, 12.02], [9.015, 4.601, 11.923], [1.757, 0.486, 19.973], [4.079, 4.486, 18.154], [1.957, 9.371, 23.836], [3.314, 10.121, 17.708], [8.938, 6.99, 21.582], [7.212, 5.494, 22.038], [8.956, 9.371, 23.834], [5.465, 5.889, 17.856], [3.528, 4.333, 20.024], [3.708, 9.045, 25.649], [3.659, 5.471, 21.968], [3.834, 7.956, 21.414], [0.191, 0.27, 21.968], [1.953, 1.399, 23.634], [0.171, 4.324, 20.218], [0.188, 5.538, 21.943], [3.82, 2.736, 21.244], [5.456, 4.12, 23.835], [0.222, 2.838, 21.676], [8.957, 4.123, 23.838], [5.426, 6.769, 21.628], [4.049, 8.474, 15.226], [3.706, 1.352, 25.589], [0.205, 6.604, 25.599], [3.708, 10.484, 24.118], [10.457, 5.173, 18.13], [7.207, 6.603, 25.594], [1.958, 4.123, 23.833], [1.911, 5.55, 20.052], [7.269, 0.262, 21.913], [3.647, 0.332, 21.964], [5.596, 1.505, 21.381], [0.209, 3.793, 25.648], [0.486, 9.806, 18.064], [5.456, 7.899, 25.225], [0.206, 10.486, 24.119], [8.674, 6.571, 18.195], [7.205, 3.793, 25.65], [1.772, 3.046, 19.622], [0.206, 9.047, 25.648], [8.954, 1.399, 23.638], [7.261, 2.801, 21.846], [7.246, 4.215, 20.361], [4.173, 3.728, 14.614], [1.853, 6.066, 16.345], [8.971, 1.627, 21.516], [1.956, 6.951, 21.49], [8.956, 7.899, 25.225], [8.958, 6.65, 23.64], [3.708, 6.603, 25.597], [5.456, 2.648, 25.224], [5.454, 1.398, 23.638], [0.206, 1.353, 25.591], [1.988, 1.724, 21.53], [7.205, 9.044, 25.649], [5.461, 0.057, 19.941], [5.454, 6.646, 23.641], [9.189, 8.094, 19.596], [8.956, 2.648, 25.224], [1.956, 7.9, 25.228], [7.082, 7.932, 21.334], [7.335, 4.926, 18.206], [0.207, 5.238, 24.125], [5.457, 9.37, 23.832], [3.707, 5.237, 24.123], [7.207, 1.352, 25.595], [0.198, 9.529, 20.197], [7.207, 5.235, 24.123], [1.955, 6.65, 23.644], [1.957, 2.648, 25.22], [7.208, 10.486, 24.121], [3.706, 3.794, 25.648], [1.281, 8.72, 15.317], [10.461, 7.103, 14.578], [8.933, 7.623, 13.214], [9.626, 2.894, 15.179], [9.352, 5.901, 11.021], [5.6, 5.782, 15.859], [9.066, 0.339, 19.904], [8.913, 5.608, 20.122], [6.15, 2.653, 19.613], [7.32, 9.501, 19.777], [2.652, 9.561, 13.896], [7.173, 10.457, 17.545], [1.782, 8.229, 19.79], [1.217, 3.319, 16.612], [6.873, 7.605, 18.158], [5.169, 9.173, 16.958], [9.227, 9.823, 16.781], [9.446, 7.546, 16.644], [1.336, 1.46, 17.906], [5.463, 5.462, 20.075], [4.197, 7.519, 18.004], [6.356, 4.213, 14.444], [10.161, 5.039, 15.491], [0.159, 8.088, 21.741], [3.539, 9.642, 20.015], [9.248, 1.888, 13.357], [3.643, 6.098, 14.849], [8.947, 3.062, 19.812], [2.015, 8.245, 17.348], [7.663, 2.188, 17.868]]}, "structure_after_r2SCAN": {"cell_angstrom": [10.5, 10.5, 31.0], "elements": "Si O O O O Si Si O O O Si O Si O O Si Si O Si Si O O O O O O O Si O O Si O O O O O O O Si O Si Si O O Si O Si O O O O Si O O O O Si O O O Si O O Si O O Si O O Si Si Si O O O O Hf O O Hf Hf O O O O O Hf O O O O O Hf O O O Hf O O O O O O Hf O O Hf Hf Hf O O O O O Hf O O Hf Hf Hf O O Hf O O Hf O O O O Hf Hf O O Hf O Hf O Hf Hf O Hf Hf O O Sm O Sm O O O O O Sm Sm O O O O Sm Sm O Sm O O Sm O O Sm O Sm O Sm Sm", "tags": "111110100100100011010101010011010011110010011010100100100001111001011011112111211211121112121122212211112122121221111112222221212122112222122222111111111111111111111111111111", "positions_angstrom": [[0.6, 4.939, 16.489], [6.315, 8.413, 12.36], [3.717, 8.486, 11.95], [9.652, 1.741, 16.865], [0.033, 4.259, 12.447], [1.683, 9.349, 6.073], [9.128, 6.925, 9.763], [3.358, 4.165, 8.669], [4.925, 0.256, 5.831], [8.333, 8.15, 10.496], [9.61, 0.079, 6.258], [5.833, 0.377, 8.298], [3.554, 2.792, 13.434], [0.012, 7.313, 8.95], [5.95, 8.423, 5.502], [5.747, 9.278, 8.568], [8.139, 2.221, 10.163], [2.522, 3.812, 12.646], [7.364, 8.308, 6.346], [5.06, 1.731, 11.068], [2.105, 6.207, 7.917], [2.943, 1.356, 13.804], [8.967, 1.576, 6.08], [8.053, 10.174, 12.168], [4.511, 8.769, 7.622], [5.475, 8.785, 10.021], [7.072, 8.589, 7.929], [4.584, 9.181, 6.028], [9.327, 1.135, 10.429], [1.129, 2.304, 11.093], [1.116, 0.447, 8.378], [4.857, 2.681, 12.383], [8.209, 4.13, 6.77], [3.106, 8.949, 5.35], [8.098, 4.894, 13.024], [2.013, 6.925, 12.916], [6.593, 1.915, 10.58], [4.906, 0.218, 11.68], [8.014, 2.541, 7.002], [8.266, 6.064, 8.67], [7.926, 8.562, 12.047], [0.682, 6.831, 7.545], [0.907, 7.991, 6.467], [0.189, 0.147, 12.383], [5.147, 9.137, 11.536], [1.533, 2.036, 8.363], [9.122, 0.567, 12.961], [8.243, 2.182, 8.574], [1.54, 4.78, 10.265], [2.145, 10.183, 7.385], [6.48, 2.259, 6.594], [0.326, 0.929, 10.956], [10.131, 0.107, 7.815], [10.202, 5.732, 6.889], [7.435, 3.148, 15.57], [7.892, 6.78, 6.176], [8.597, 5.654, 7.12], [3.987, 2.076, 7.403], [8.492, 9.428, 5.938], [8.544, 3.703, 10.618], [1.331, 3.833, 11.565], [3.376, 6.477, 10.331], [9.207, 10.879, 14.528], [5.31, 1.259, 7.035], [0.48, 10.253, 5.379], [3.856, 1.991, 9.976], [3.064, 2.584, 8.602], [1.165, 10.484, 9.929], [4.46, 6.022, 12.777], [2.675, 5.5, 9.236], [3.353, 6.836, 11.959], [9.066, 4.664, 11.798], [1.713, 0.637, 19.73], [3.927, 4.941, 17.839], [1.902, 9.574, 23.565], [3.196, 10.452, 17.318], [8.911, 7.175, 21.32], [7.139, 5.681, 21.782], [8.9, 9.574, 23.564], [5.472, 6.202, 17.679], [3.527, 4.523, 19.754], [3.652, 9.247, 25.378], [3.631, 5.652, 21.686], [3.761, 8.142, 21.193], [0.119, 0.448, 21.704], [1.897, 1.601, 23.364], [0.14, 4.473, 19.986], [0.143, 5.725, 21.684], [3.728, 2.962, 21.076], [5.401, 4.322, 23.564], [0.173, 3.0, 21.406], [8.902, 4.325, 23.567], [5.368, 6.986, 21.379], [3.6, 8.484, 15.138], [3.65, 1.554, 25.318], [0.15, 6.807, 25.328], [3.652, 10.686, 23.847], [10.383, 5.193, 17.939], [7.151, 6.805, 25.323], [1.902, 4.325, 23.562], [1.875, 5.704, 19.807], [7.2, 0.456, 21.645], [3.621, 0.527, 21.693], [5.494, 1.756, 21.138], [0.153, 3.996, 25.377], [0.424, 9.959, 17.827], [5.4, 8.101, 24.954], [0.15, 10.688, 23.848], [8.661, 6.689, 17.98], [7.149, 3.996, 25.379], [1.783, 3.218, 19.378], [0.15, 9.249, 25.377], [8.898, 1.602, 23.367], [7.191, 2.982, 21.58], [7.171, 4.418, 20.138], [4.138, 3.706, 14.625], [1.579, 6.213, 16.097], [8.903, 1.791, 21.247], [1.902, 7.124, 21.225], [8.9, 8.102, 24.954], [8.902, 6.853, 23.37], [3.652, 6.805, 25.326], [5.4, 2.85, 24.953], [5.398, 1.6, 23.367], [0.15, 1.555, 25.32], [1.95, 1.904, 21.264], [7.149, 9.247, 25.378], [5.43, 0.432, 19.596], [5.398, 6.848, 23.37], [9.184, 8.233, 19.353], [8.901, 2.85, 24.953], [1.9, 8.102, 24.958], [7.034, 8.096, 21.074], [7.26, 5.107, 17.971], [0.151, 5.44, 23.855], [5.402, 9.572, 23.562], [3.652, 5.439, 23.852], [7.151, 1.554, 25.324], [0.151, 9.706, 19.945], [7.151, 5.437, 23.852], [1.899, 6.853, 23.373], [1.901, 2.85, 24.95], [7.152, 10.688, 23.85], [3.65, 3.996, 25.378], [0.835, 8.988, 15.044], [10.399, 7.005, 14.287], [8.763, 7.872, 13.187], [9.52, 2.87, 14.835], [9.512, 6.009, 11.017], [5.559, 6.047, 15.681], [9.021, 0.52, 19.622], [8.874, 5.763, 19.895], [5.848, 3.05, 19.432], [7.246, 9.674, 19.474], [2.358, 9.662, 13.646], [7.09, 10.622, 17.188], [1.701, 8.366, 19.523], [1.245, 3.485, 16.257], [6.943, 7.792, 17.843], [5.079, 9.478, 16.564], [9.192, 9.888, 16.434], [9.515, 7.574, 16.451], [1.407, 1.603, 17.6], [5.421, 5.734, 19.801], [4.279, 7.948, 17.953], [6.302, 4.45, 14.209], [9.919, 5.057, 15.36], [0.12, 8.277, 21.506], [3.541, 9.793, 19.679], [8.873, 2.127, 12.79], [3.476, 5.981, 14.83], [8.843, 3.228, 19.595], [1.9, 8.392, 17.043], [7.598, 2.343, 17.638]]}, "notes_on_the_results": {"known_limit": "Where our DFT code holds a lanthanide's 4f shell in the core, it uses pslibrary's PAW files with an added f projector. That projector was set by agreement with VASP, so a repeat in VASP isn't wholly independent. "}, "run_times": ["melt and quench of 2 cells with the learned potential PET-MAD, 64 runs (174 atoms): 2,109 to 6,602 s each on 4 vCPUs (AMD EPYC, Intel Xeon).", "r²SCAN relaxation in our DFT code, 126 runs (174 atoms): 210 to 1,578 s each on 16 vCPUs (AMD EPYC, Intel Xeon).", "HSE06 single point in our DFT code, 4 runs (174 atoms): 785 to 1,140 s each on 16 vCPUs (AMD EPYC, Intel Xeon)."]}